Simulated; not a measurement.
{"formula": "Li2PuGeSe4", "space_group": "P2/m", "property": "band gap", "method": {"name": "HSE06, without phonons or spin–orbit coupling", "program": "dft", "known_error": "In our tests HSE06 left no gap in two magnets that are measured to have one of about 1 eV or more."}, "notes": ["The calculation keeps the crystal's symmetry, so it could miss a gap that needs orbitals or charges to order, or atoms to pair.", "The remaining notes are on the crystal's structure and ground state.", "A partly filled 5f shell has several states in r²SCAN, and a calculation can end in one that is up to 0.1 eV per atom above the lowest, with another gap and another ranking of the magnetic orders.", "r²SCAN puts the filled 5f levels of plutonium too high and the empty ones too low, so the real gap may be much wider than r²SCAN's.", "r²SCAN can choose the wrong magnetic order, or give one to a crystal that really has none."], "caution": "Some of these results are doubtful; see the notes after them.", "values": {"band_gap_eV": 0.0}, "structure": {"cell": {"a": 6.767, "b": 4.056, "c": 7.016, "beta": 109.88}, "sites": [["Li", "1a", 0, 0, 0], ["Li", "1f", 0, 0.5, 0.5], ["Pu", "1e", 0.5, 0.5, 0], ["Ge", "1g", 0.5, 0, 0.5], ["Se", "2m", 0.2494, 0, 0.7452], ["Se", "2n", 0.2562, 0.5, 0.2512]], "relaxed_in": "r²SCAN", "starting_structure": "a calculated one from the Alexandria database"}, "ground_state": {"method": "r²SCAN", "program": "dft", "energy_above_hull_meV_per_atom": 91, "band_gap_eV": 0.15, "band_gap_with_spin_orbit_eV": 0.14, "magnetic_order": "antiferromagnetic"}, "notes_on_the_results": {"notes": ["HSE06 closes the semilocal gap, though in our runs on magnetic salts it nearly always widened so narrow a gap, so its electrons may have settled in another state.", "The valence and conduction bands overlap, by at least 0.58 eV.", "The remaining notes are on the crystal's structure and ground state.", "The ground state's moments on plutonium are the spins alone, without the orbital moments that spin–orbit coupling brings. The real moments on plutonium, and their order, may be quite different, or they may vanish.", "The ground state's band edges weren't searched for again with spin–orbit coupling, so its gap with that may be too wide."]}, "run_times": {"this_property": ["HSE06 single point with band energies, 2 runs (32 atoms, 15 k-points, bands at 7 k-points, spin-polarised): 15 to 58 min each on 32 vCPUs (AMD EPYC).", "PBEsol+U single point, 3 runs (32 atoms, 4 k-points, spin-polarised): 21 to 29 s each on 4 vCPUs (AMD EPYC), summing to 73 s.", "PBEsol+U search for the lowest filling of the orbitals (32 atoms, 4 k-points, spin-polarised, light settings): 5.3 min on 16 vCPUs (Intel Xeon).", "Together these used 40 vCPU-hours."]}}